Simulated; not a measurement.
{"formula": "Mn2RhSn", "space_group": "F-43m", "property": "relaxed structure and formation energy", "method": {"name": "r²SCAN", "program": "dft", "known_error": "On magnetic metals in our tests, it missed measured formation enthalpies by 0.08 eV per atom and volumes by 2% on average. Its competing phases and elements may have used any of our builds. Put on one zero, their energies agreed within 0.13 meV per atom in nine of ten, but about one magnetic run in fifty ended in another state."}, "notes": ["A learned potential took the relaxation's first steps, and DFT finished it. No distortion of lower symmetry was looked for, except any that an order of spins or orbitals brings, so the crystal may be unstable against one.", "The values with spin–orbit coupling rest on a further run, with no atom moved and the spins started along c. All the others leave it out.", "The hull is built from a list of measured and predicted phases of these elements, in the same method. Most of those were relaxed by a learned potential and then loosely by DFT, which in a few left the potential's cell as it was.", "In our tests the cohesive energies of 22 transition metals missed by 0.4 eV per atom on average, and a compound carries its elements' errors in proportion.", "The states at the Fermi level are averaged over about 0.1 eV.", "A label such as Mn1 counts that element's sites, in the structure's order.", "The formation energy is relative to antiferromagnetic δ-Mn (lower in r²SCAN than its usual form), fcc Rh and grey Sn.", "r²SCAN puts grey tin, the reference for Sn, about 0.1 eV per atom too far below white tin, the metal (against the real difference in Mehl et al., arXiv:2010.07168). So a metal's formation energy can be about 0.1 eV too high for each Sn atom, as our fit to measured intermetallics also finds, with a wide scatter. That changes its energy above the hull only where elemental Sn is a competing phase.", "r²SCAN can give a metal moments that are too large, or that the real one lacks, and can choose the wrong order.", "r²SCAN's large moments on Mn made several metals' volumes over 5% too large in our tests."], "caution": "Some of these results are doubtful; see the notes after them.", "structure": {"cell": {"a": 6.317}, "sites": [["Mn", "4a", 0, 0, 0], ["Mn", "4c", 0.25, 0.25, 0.25], ["Rh", "4b", 0.5, 0.5, 0.5], ["Sn", "4d", 0.75, 0.75, 0.75]], "relaxed_in": "r²SCAN", "before_relaxation": {"source": "a calculated one from the Alexandria database", "space_group": "F-43m", "cell": {"a": 6.285}, "sites": [["Mn", "4a", 0, 0, 0], ["Mn", "4c", 0.25, 0.25, 0.25], ["Rh", "4b", 0.5, 0.5, 0.5], ["Sn", "4d", 0.75, 0.75, 0.75]]}}, "values": {"formation_energy_eV_per_atom": -0.316, "energy_above_hull_meV_per_atom": 32, "cohesive_energy_eV_per_atom": 4.11, "band_gap_eV": 0.0, "states_at_fermi_level_per_eV_per_atom": 0.39, "unenhanced_sommerfeld_coefficient_mJ_per_K2_per_mol_of_atoms": 0.93, "density_g_per_cm3": 8.73, "volume_Å3_per_atom": 15.76, "magnetic_order": "ferrimagnetic", "kind_of_order_is_decided_in_this_method": true, "net_moment_μB_per_formula_unit": 0.27, "formation_energy_with_spin_orbit_eV_per_atom": -0.313, "band_gap_with_spin_orbit_eV": 0.0, "states_at_fermi_level_with_spin_orbit_per_eV_per_atom": 0.39, "dimensions_of_bonding": 3, "is_polar": false, "nearest_neighbours_Å": {"Mn–Mn": 2.74, "Mn–Rh": 2.74, "Mn–Sn": 2.74}, "neighbours": {"Mn1": "4 Mn at 2.74 Å, 4 Sn at 2.74 Å and 6 Rh at 3.16 Å", "Mn2": "4 Rh at 2.74 Å, 4 Mn at 2.74 Å and 6 Sn at 3.16 Å", "Rh": "10 Mn (4 at 2.74 and 6 at 3.16 Å) and 4 Sn at 2.74 Å", "Sn": "10 Mn (4 at 2.74 and 6 at 3.16 Å) and 4 Rh at 2.74 Å"}, "lowest_mixture_of_other_formulas": [{"formula": "Mn3Sn2", "space_group": "Pnma", "share_of_atoms": 0.385, "formation_energy_eV_per_atom": -0.062, "structure_is_from": "the Materials Project"}, {"formula": "Rh2MnSn", "space_group": "Fm-3m", "share_of_atoms": 0.385, "formation_energy_eV_per_atom": -0.597, "structure_is_from": "the Materials Project"}, {"formula": "Mn3Rh", "space_group": "Pm-3m", "share_of_atoms": 0.231, "formation_energy_eV_per_atom": -0.331, "structure_is_from": "the Materials Project"}], "energy_above_that_mixture_meV_per_atom": 14}, "measured": ["Measured on Mn2RhSn (inverse tetragonal Heusler, I-4m2): saturation moment per atom 0.4925 μB (1.8 K, SQUID magnetometry)."], "notes_on_the_results": {"notes": ["In a separate calculation of its elastic constants at 0 K, a strain lowered the structure's energy, so it came out mechanically unstable. These values are for it undistorted.", "The crystal lies 32 meV per atom above another structure of this formula, one from our own calculations in space group I-4m2. That structure has a formation energy of −0.347 eV per atom and 15.7 Å³ per atom, and is listed with 4 atoms in its primitive cell. On its own mesh of k-points, that structure's gap is zero in r²SCAN."]}, "run_times": {"relaxation_and_ground_state": ["The learned potential PET-OMat, first guess at the structure, which DFT may not use (4 atoms): 7 s on 4 vCPUs (Intel Xeon).", "r²SCAN single point, 8 runs (spin-polarised): from 8 s (4 atoms, 9×9×9 k-mesh, light settings) to 26 s (8 atoms, 432 k-points, light settings) on 4 vCPUs (Intel Xeon), summing to 1.9 min.", "r²SCAN single point, 2 runs (16 atoms, spin-polarised, light settings): 10 s (6×6×6 k-mesh) and 16 s (216 k-points) on 16 vCPUs (AMD EPYC).", "r²SCAN relaxation, 2 runs (4 atoms, 9×9×9 k-mesh, spin-polarised, 5 steps): 17 to 25 s each on 4 vCPUs (Intel Xeon).", "r²SCAN relaxation, 3 runs (spin-polarised): from 5 s (4 atoms, 15×15×15 k-mesh, 2 steps) to 42 s (4 atoms, 15×15×15 k-mesh, 5 steps) on 16 vCPUs, summing to 56 s.", "r²SCAN single point with band energies (4 atoms, 15×15×15 k-mesh, bands at 132 k-points, spin-polarised): 37 s on 4 vCPUs (Intel Xeon).", "r²SCAN single point with density of states (4 atoms, 13×13×13 k-mesh, spin-polarised): 25 s on 4 vCPUs (Intel Xeon).", "r²SCAN+SOC single point with density of states (4 atoms, 13×13×13 k-mesh): 23 s on 16 vCPUs (AMD EPYC).", "Together these used 43 vCPU-minutes."]}}